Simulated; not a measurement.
{"material": "amorphous SiO₂/largely crystalline HfO₂ with an oxide layer of 75% Ti and 25% Mo", "family": "dipole layers between amorphous silica and largely crystalline hafnia", "design": {"dopant": "Ti", "codopant": "Mo", "share": 25}, "added_cations_1e14_per_cm2": {"Mo": 1.81, "Ti": 5.44}, "method": "Learned potentials made this structure. NEP89 quenched the two films, and PET-MAD relaxed them, and then, with every mass set to 25 u, melted the middle of the stack at 5000 K, held it at 3200 K for 4.5 ps, cooled it to 1400 K in 9 ps and then to 100 K, and relaxed it. r²SCAN at 500 eV (PAW, Γ point, dipole correction) then relaxed it for up to 12 steps, towards 0.12 eV/Å. Atoms tagged 0 stayed where the potentials put them, and those tagged 2 moved as one body. The undoped stacks' and crystalline oxides' values were calculated beforehand in the DFT code, with the same PAW files. A threshold shift is the vacuum step of a blank, which is the same stack with a layer of HfO₂, less this stack's.", "check_against_measurements": "This method missed its check: for six elements, differences between mean shifts were 0.32 V off, where 0.25 was allowed and predicting no change gives 0.44. That supports a large change's direction, and not its size. The other quantities are unchecked. No measured shift was compared for Mo. Measured with Ti alone, in other stacks: about +0.25 V for 1 nm of its oxide (Maeng et al., Applied Physics Letters 96, 082905, 2010).", "limits": "There is no silicon channel, gate metal or fixed charge, and the layer was put at the interface by hand. The potentials have no explicit long-range electrostatics. PET-MAD's energies favour large dipoles more than r²SCAN's do, so it probably exaggerates differences between layers. The slab's free faces can set its gap. The melt's height is fixed by an assumed volume for each oxide, which the added thickness mostly repeats.", "note": "This is one small glass. Its step scatters from glass to glass by 0.6 to 1.2 V, depending on the layer, so only the mean of many is a prediction. A state's shares are as the DFT code divides it among the atoms, and another division would give other shares.", "zero_of_the_shifts": "The blank only adds HfO₂ to HfO₂, which should shift nothing, yet its vacuum step lies 0.26 ± 0.05 V from that of the stack with no layer, for an unknown cause. So the zero of these shifts is unsure by about that much, and those from the blank were mostly more negative than the measured ones. This layer's mean shift is negative from the blank and positive from the stack with no layer, so the calculation doesn't show which way it moves a threshold.", "threshold_shift_of_all_cells_V": {"mean": -0.128, "standard_error": 0.061, "cells": 125, "mean_from_the_stack_with_no_layer": 0.131}, "r2SCAN": {"vacuum_step_hafnia_less_silica_eV": -1.843, "slab_gap_eV": 3.351, "highest_filled_state_shares": {"O": 0.94, "Si": 0.0, "Hf": 0.04, "Ti": 0.0, "Mo": 0.01}, "lowest_empty_state_shares": {"O": 0.29, "Si": 0.0, "Hf": 0.06, "Ti": 0.35, "Mo": 0.3}, "threshold_shift_V": 0.492, "largest_force_left_eV_per_angstrom": 0.09, "dopants": {"Mo": {"effective_coordination_number": 3.87, "oxygen_bond_angstrom": 1.787, "share_of_its_oxygens_on_Si": 0.0, "share_of_its_oxygens_on_Hf": 0.62}, "Ti": {"effective_coordination_number": 4.26, "oxygen_bond_angstrom": 1.858, "share_of_its_oxygens_on_Si": 0.4, "share_of_its_oxygens_on_Hf": 0.52}}, "Si_O_Si_bridges": 42, "oxygens_on_one_Si": 12, "O_O_bonds": 0}, "structure_from_the_learned_potentials": {"cell_angstrom": [10.5, 10.5, 29.0], "elements": "O O O O Si O O Si O Si O Si O O O O O Si Si O O Si Si Si O Si O O O Si O O O Si Si O O O Si O Si O O Si O Si O O Si O O O O O Si O O O O O O Si O Si Si O O O Si O O Si O O Hf O O O O O Hf O Hf Hf O O O Hf Hf O Hf Hf O O Hf Hf O O O O O O O O O Hf O O Hf Hf O O O O O O O Hf O O O Hf Hf Hf O Hf Hf O O O Hf O O O Hf O O O Hf O Hf O Hf O Ti O Ti Ti O O O O O O O O O O Ti Ti Ti O O O O O Mo O O Mo", "tags": "11101010110011101010101001111111010100000111000000000001100111001111000111221212221211212222211111112212122121221211212111211122221221122111212211111111111111111111111111", "positions_angstrom": [[2.488, 5.822, 11.332], [7.834, 8.461, 9.436], [2.499, 7.605, 14.796], [5.884, 2.443, 5.411], [3.693, 6.55, 15.076], [0.564, 1.267, 5.326], [6.748, 1.803, 11.992], [8.22, 1.629, 8.211], [8.68, 6.044, 9.357], [3.812, 5.462, 10.466], [4.979, 0.571, 7.176], [3.121, 4.092, 7.594], [6.82, 9.656, 11.544], [0.543, 9.674, 9.253], [0.831, 7.109, 12.925], [8.508, 2.124, 5.171], [0.503, 1.633, 9.631], [9.2, 8.319, 5.788], [1.451, 8.418, 8.936], [8.0, 7.351, 5.182], [5.666, 0.831, 9.809], [5.835, 0.018, 8.429], [8.159, 8.916, 10.955], [1.862, 1.843, 8.688], [3.276, 1.653, 5.542], [4.346, 7.889, 8.929], [8.358, 2.146, 9.727], [3.341, 4.826, 9.041], [10.296, 5.434, 11.336], [1.027, 6.48, 11.436], [7.895, 4.635, 11.432], [0.889, 7.331, 10.031], [7.012, 6.582, 7.459], [8.792, 5.923, 10.979], [3.934, 6.487, 6.081], [2.998, 8.661, 9.36], [9.583, 1.3, 7.408], [5.411, 6.386, 5.386], [4.66, 1.943, 6.361], [0.157, 7.94, 5.139], [6.974, 6.236, 5.858], [1.394, 0.313, 11.614], [2.864, 2.992, 12.562], [0.944, 7.128, 14.575], [1.915, 0.639, 7.596], [9.534, 1.0, 5.804], [1.792, 3.168, 7.726], [2.84, 7.321, 5.221], [8.152, 7.243, 8.419], [7.395, 0.229, 8.023], [2.162, 9.77, 5.336], [4.149, 7.168, 7.522], [7.429, 4.682, 5.54], [3.195, 5.057, 6.306], [1.643, 8.293, 5.718], [5.019, 3.193, 13.949], [4.691, 6.783, 10.069], [9.048, 9.944, 5.537], [7.467, 2.858, 7.453], [9.336, 10.086, 11.043], [4.631, 4.555, 11.544], [5.929, 0.52, 11.388], [4.41, 3.12, 7.45], [1.981, 0.748, 5.951], [4.035, 4.071, 13.006], [3.02, 1.848, 9.835], [5.478, 8.986, 8.691], [3.656, 5.354, 13.964], [7.337, 3.072, 5.845], [9.196, 7.953, 7.391], [1.437, 8.235, 7.315], [0.25, 0.207, 10.443], [8.837, 5.61, 17.821], [2.359, 8.426, 18.112], [2.208, 0.499, 23.433], [0.456, 6.898, 23.857], [8.736, 5.946, 14.684], [2.212, 9.746, 21.849], [0.711, 3.152, 16.971], [5.709, 9.753, 21.845], [9.207, 0.5, 23.431], [5.709, 7.226, 22.046], [9.413, 9.809, 19.692], [5.708, 0.503, 23.43], [3.786, 5.762, 19.684], [7.273, 0.026, 16.814], [5.708, 1.976, 22.04], [8.353, 4.428, 16.134], [7.459, 8.34, 22.329], [7.459, 4.457, 23.802], [5.708, 5.752, 23.434], [0.46, 3.085, 22.331], [3.96, 4.456, 23.806], [8.754, 1.035, 18.971], [8.997, 9.335, 15.997], [7.204, 1.835, 17.881], [9.456, 3.223, 14.891], [5.853, 6.517, 18.496], [9.023, 0.252, 14.35], [8.833, 3.159, 17.847], [0.458, 4.455, 23.802], [9.209, 7.221, 22.036], [0.464, 8.614, 20.274], [7.462, 6.9, 23.856], [7.412, 8.817, 19.98], [7.459, 3.09, 22.328], [2.208, 7.218, 22.043], [7.663, 5.865, 20.066], [3.957, 8.338, 22.333], [9.025, 4.391, 19.625], [7.459, 9.707, 23.804], [0.457, 9.705, 23.8], [7.472, 3.333, 20.208], [2.208, 1.968, 22.042], [3.955, 8.508, 20.197], [4.037, 3.252, 20.254], [3.956, 6.898, 23.861], [5.78, 4.849, 19.753], [9.21, 1.971, 22.042], [0.39, 3.509, 20.108], [3.62, 0.541, 19.293], [2.291, 4.349, 19.729], [3.958, 3.089, 22.331], [5.917, 9.291, 15.91], [3.429, 5.916, 16.594], [2.152, 9.635, 19.607], [2.208, 5.749, 23.435], [5.708, 4.504, 21.848], [3.958, 1.648, 23.857], [3.96, 9.707, 23.806], [7.77, 7.232, 18.478], [7.457, 1.65, 23.855], [9.206, 9.749, 21.846], [2.914, 3.397, 18.032], [5.476, 9.789, 19.653], [9.209, 4.498, 21.845], [0.458, 1.646, 23.86], [5.117, 8.943, 17.818], [3.883, 7.188, 18.235], [0.686, 0.494, 19.119], [9.208, 5.751, 23.429], [7.416, 7.846, 16.6], [0.459, 8.335, 22.328], [2.211, 4.497, 21.85], [8.108, 2.818, 11.362], [7.382, 8.648, 14.467], [2.884, 1.414, 11.616], [4.272, 2.207, 18.558], [5.795, 3.494, 18.296], [1.102, 1.481, 14.248], [6.382, 6.305, 13.183], [5.483, 0.297, 14.675], [4.753, 1.678, 16.83], [5.028, 7.492, 15.224], [5.987, 1.13, 19.286], [0.916, 5.676, 15.407], [10.034, 0.599, 16.624], [8.518, 7.439, 11.624], [10.356, 1.731, 17.893], [1.665, 4.692, 16.815], [5.547, 1.999, 15.201], [4.418, 0.511, 12.008], [9.59, 2.248, 12.29], [1.329, 5.501, 18.362], [6.601, 5.36, 15.822], [7.112, 2.683, 15.937], [7.112, 6.731, 14.636], [9.258, 8.716, 18.045], [10.395, 8.18, 15.219], [9.95, 1.731, 14.032]]}, "structure_after_r2SCAN": {"cell_angstrom": [10.5, 10.5, 29.0], "elements": "O O O O Si O O Si O Si O Si O O O O O Si Si O O Si Si Si O Si O O O Si O O O Si Si O O O Si O Si O O Si O Si O O Si O O O O O Si O O O O O O Si O Si Si O O O Si O O Si O O Hf O O O O O Hf O Hf Hf O O O Hf Hf O Hf Hf O O Hf Hf O O O O O O O O O Hf O O Hf Hf O O O O O O O Hf O O O Hf Hf Hf O Hf Hf O O O Hf O O O Hf O O O Hf O Hf O Hf O Ti O Ti Ti O O O O O O O O O O Ti Ti Ti O O O O O Mo O O Mo", "tags": "11101010110011101010101001111111010100000111000000000001100111001111000111221212221211212222211111112212122121221211212111211122221221122111212211111111111111111111111111", "positions_angstrom": [[2.564, 5.781, 11.296], [7.828, 8.447, 9.442], [2.693, 7.644, 14.555], [5.884, 2.443, 5.411], [3.878, 6.583, 14.847], [0.564, 1.267, 5.326], [6.837, 1.778, 11.995], [8.22, 1.629, 8.211], [8.7, 6.038, 9.341], [3.875, 5.462, 10.403], [4.979, 0.571, 7.176], [3.121, 4.092, 7.594], [6.824, 9.634, 11.532], [0.539, 9.641, 9.265], [0.93, 7.199, 12.75], [8.508, 2.124, 5.171], [0.51, 1.621, 9.623], [9.2, 8.319, 5.788], [1.486, 8.426, 8.914], [8.0, 7.351, 5.182], [5.698, 0.839, 9.81], [5.835, 0.018, 8.429], [8.176, 8.909, 10.951], [1.862, 1.843, 8.688], [3.276, 1.653, 5.542], [4.357, 7.905, 8.916], [8.389, 2.143, 9.72], [3.347, 4.852, 9.004], [10.366, 5.415, 11.282], [1.107, 6.45, 11.325], [7.975, 4.62, 11.438], [0.964, 7.246, 9.907], [7.012, 6.582, 7.459], [8.856, 5.911, 10.954], [3.934, 6.487, 6.081], [3.023, 8.699, 9.352], [9.583, 1.3, 7.408], [5.411, 6.386, 5.386], [4.66, 1.943, 6.361], [0.157, 7.94, 5.139], [6.974, 6.236, 5.858], [1.421, 0.27, 11.58], [2.92, 3.024, 12.47], [1.133, 7.176, 14.372], [1.915, 0.639, 7.596], [9.534, 1.0, 5.804], [1.792, 3.168, 7.726], [2.84, 7.321, 5.221], [8.152, 7.243, 8.419], [7.395, 0.229, 8.023], [2.162, 9.77, 5.336], [4.149, 7.168, 7.522], [7.429, 4.682, 5.54], [3.195, 5.057, 6.306], [1.643, 8.293, 5.718], [5.14, 3.199, 13.778], [4.727, 6.801, 10.045], [9.048, 9.944, 5.537], [7.467, 2.858, 7.453], [9.334, 10.092, 11.024], [4.741, 4.507, 11.39], [5.968, 0.519, 11.384], [4.41, 3.12, 7.45], [1.981, 0.748, 5.951], [4.137, 4.056, 12.849], [3.036, 1.829, 9.813], [5.496, 8.986, 8.678], [3.816, 5.368, 13.778], [7.337, 3.072, 5.845], [9.196, 7.953, 7.391], [1.437, 8.235, 7.315], [0.259, 0.196, 10.434], [9.051, 5.636, 17.543], [2.575, 8.457, 17.792], [2.401, 0.506, 23.124], [0.649, 6.904, 23.548], [8.914, 5.923, 14.388], [2.405, 9.752, 21.539], [0.897, 3.199, 16.728], [5.902, 9.76, 21.536], [9.4, 0.507, 23.122], [5.902, 7.233, 21.737], [9.61, 9.824, 19.399], [5.901, 0.509, 23.12], [3.986, 5.749, 19.4], [7.472, 0.028, 16.548], [5.901, 1.983, 21.73], [8.559, 4.455, 15.861], [7.652, 8.346, 22.02], [7.652, 4.464, 23.493], [5.901, 5.759, 23.125], [0.653, 3.092, 22.022], [4.153, 4.463, 23.496], [8.966, 1.061, 18.695], [9.174, 9.36, 15.734], [7.414, 1.842, 17.595], [9.692, 3.218, 14.688], [6.046, 6.501, 18.204], [9.205, 0.23, 14.101], [9.025, 3.182, 17.566], [0.652, 4.462, 23.493], [9.402, 7.228, 21.727], [0.662, 8.62, 19.965], [7.655, 6.906, 23.547], [7.605, 8.813, 19.701], [7.652, 3.096, 22.019], [2.402, 7.225, 21.734], [7.853, 5.866, 19.774], [4.15, 8.344, 22.024], [9.226, 4.398, 19.327], [7.652, 9.714, 23.495], [0.65, 9.712, 23.49], [7.672, 3.336, 19.897], [2.402, 1.975, 21.732], [4.144, 8.5, 19.892], [4.245, 3.241, 19.946], [4.149, 6.905, 23.552], [5.976, 4.841, 19.447], [9.403, 1.978, 21.732], [0.589, 3.499, 19.801], [3.83, 0.539, 19.017], [2.504, 4.333, 19.422], [4.151, 3.096, 22.021], [6.105, 9.301, 15.641], [3.622, 5.941, 16.353], [2.344, 9.639, 19.295], [2.401, 5.756, 23.125], [5.901, 4.511, 21.538], [4.151, 1.655, 23.548], [4.153, 9.713, 23.497], [7.951, 7.237, 18.196], [7.65, 1.657, 23.545], [9.399, 9.756, 21.537], [3.138, 3.393, 17.715], [5.667, 9.81, 19.367], [9.402, 4.505, 21.536], [0.651, 1.653, 23.551], [5.333, 8.946, 17.557], [4.089, 7.208, 17.981], [0.884, 0.492, 18.81], [9.401, 5.758, 23.119], [7.593, 7.848, 16.323], [0.652, 8.341, 22.019], [2.404, 4.504, 21.54], [8.192, 2.805, 11.352], [7.592, 8.661, 14.219], [2.898, 1.4, 11.59], [4.485, 2.198, 18.254], [5.994, 3.497, 17.983], [1.335, 1.428, 14.057], [6.486, 6.343, 12.97], [5.738, 0.28, 14.368], [5.004, 1.614, 16.557], [5.218, 7.507, 14.992], [6.188, 1.138, 18.989], [1.105, 5.708, 15.157], [10.212, 0.679, 16.324], [8.6, 7.433, 11.6], [10.555, 1.766, 17.632], [1.867, 4.715, 16.539], [5.781, 1.972, 14.928], [4.443, 0.526, 11.975], [9.755, 2.231, 12.154], [1.548, 5.52, 18.089], [6.815, 5.379, 15.581], [7.331, 2.687, 15.653], [7.303, 6.747, 14.381], [9.431, 8.739, 17.77], [10.597, 8.212, 15.041], [10.176, 1.701, 13.876]]}, "run_times": ["melt and quench of 2 cells with the learned potential PET-MAD, 64 runs (170 atoms): 2,052 to 5,872 s each on 4 vCPUs (AMD EPYC, Intel Xeon).", "r²SCAN relaxation, 127 runs (170 atoms): 117 to 719 s each on 16 vCPUs (AMD EPYC, Intel Xeon).", "HSE06 single point, 4 runs (170 atoms): 478 to 1,026 s each on 16 vCPUs (AMD EPYC, Intel Xeon)."]}